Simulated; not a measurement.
{"formula": "La5In3S", "space_group": "P-1", "property": "relaxed structure and formation energy", "method": {"name": "r²SCAN", "program": "dft", "known_error": "On alloys and other crystals with few anions or none in our tests, it missed measured formation enthalpies by 0.05 eV per atom and volumes by 1.5% on average. Its competing phases and elements may have used any of our builds. Put on one zero, their energies agreed within 0.13 meV per atom in nine of ten, but about one magnetic run in fifty ended in another state."}, "notes": ["A learned potential took the relaxation's first steps, and DFT finished it. No distortion of lower symmetry was looked for, except any that an order of spins or orbitals brings, so the crystal may be unstable against one.", "The hull is built from a list of measured and predicted phases of these elements, in the same method. Most of those were relaxed by a learned potential and then loosely by DFT, which in a few left the potential's cell as it was.", "The states at the Fermi level are averaged over about 0.1 eV.", "A label such as La1 counts that element's sites, in the structure's order.", "Our list of phases has no other structure of this formula, so none was compared."], "caution": "Some of these results are doubtful; see the notes after them.", "values": {"formation_energy_eV_per_atom": -0.991, "energy_above_hull_meV_per_atom": 14, "cohesive_energy_eV_per_atom": 4.3, "band_gap_eV": 0.0, "states_at_fermi_level_per_eV_per_atom": 0.83, "unenhanced_sommerfeld_coefficient_mJ_per_K2_per_mol_of_atoms": 1.96, "density_g_per_cm3": 6.32, "volume_Å3_per_atom": 31.25, "magnetic_order": "ferromagnetic", "kind_of_order_is_decided_in_this_method": false, "net_moment_μB_per_formula_unit": 0.65, "dimensions_of_bonding": 3, "is_polar": false, "nearest_neighbours_Å": {"La–S": 2.92, "In–In": 3.17, "La–La": 3.22}, "neighbours": {"La1": "6 La (1 at 3.22 and 5 at 3.66 to 4.11 Å) and 6 In at 3.34 to 3.71 Å", "La2 and La3": "2 S at 2.93 Å (71° apart), 5 In at 3.38 to 3.92 Å and 9 La at 3.89 to 4.20 Å", "La4": "2 S at 2.92 Å (71° apart), 5 In at 3.40 to 3.95 Å and 2 La at 3.86 and 3.89 Å", "La5": "4 La (1 at 3.22 and 3 at 3.66 to 3.89 Å) and 6 In at 3.33 to 3.53 Å", "In1, In2 and In3": "1 In at 3.17 to 3.45 Å and 9 La at 3.33 to 3.95 Å", "S1 and S2": "6 La at 2.92 to 2.93 Å [SLa₆ octahedron]"}, "lowest_mixture_of_other_formulas": [{"formula": "La5In3", "space_group": "I4/mcm", "share_of_atoms": 0.444, "formation_energy_eV_per_atom": -0.547, "structure_is_by_analogy": true}, {"formula": "LaIn", "space_group": "I4/mmm", "share_of_atoms": 0.333, "formation_energy_eV_per_atom": -0.66, "structure_is_from": "our own calculations"}, {"formula": "LaS", "space_group": "Fm-3m", "share_of_atoms": 0.222, "formation_energy_eV_per_atom": -2.435, "structure_is_from": "the Materials Project"}], "energy_above_that_mixture_meV_per_atom": 14}, "structure": {"cell": {"a": 6.794, "b": 9.763, "c": 9.792, "alpha": 119.91, "beta": 90.85, "gamma": 91.63}, "sites": [["La", "2i", 0.0163, 0.3141, 0.6775], ["La", "2i", 0.2397, 0.7558, 0.0007], ["La", "2i", 0.2448, 0.9961, 0.754], ["La", "2i", 0.2644, 0.2445, 0.241], ["La", "2i", 0.4844, 0.3492, 0.6488], ["In", "2i", 0.1935, 0.5993, 0.5931], ["In", "2i", 0.2886, 0.9913, 0.3958], ["In", "2i", 0.2922, 0.403, 1.0017], ["S", "1a", 0, 0, 0], ["S", "1d", 0.5, 0, 0]], "relaxed_in": "r²SCAN", "before_relaxation": {"source": "a guess, made by putting other elements into another crystal's structure, and relaxing or resizing it with learned potentials", "space_group": "P-1", "cell": {"a": 6.777, "b": 9.675, "c": 9.683, "alpha": 119.66, "beta": 91.22, "gamma": 91.71}, "sites": [["La", "2i", 0.0081, 0.3202, 0.6798], ["La", "2i", 0.2401, 0.7543, 0.0011], ["La", "2i", 0.242, 0.9987, 0.7537], ["La", "2i", 0.2671, 0.2452, 0.2446], ["La", "2i", 0.4898, 0.3515, 0.6481], ["In", "2i", 0.1887, 0.5974, 0.5938], ["In", "2i", 0.2976, 0.9942, 0.4026], ["In", "2i", 0.3001, 0.4046, 0.9993], ["S", "1a", 0, 0, 0], ["S", "1d", 0.5, 0, 0]]}}, "notes_on_the_results": {"notes": ["The formation energy is relative to double hcp La, tetragonal In and orthorhombic S₈.", "The relaxed crystal is itself among the listed phases, one built by analogy with a form of La₅Pb₃S.", "The magnetic order is undecided, since the lowest states are too close to rank with confidence. DFT often gives a metal weak moments that the real one lacks, so this one's may not be real."]}, "run_times": {"relaxation_and_ground_state": ["The learned potential PET-MAD, first guess at the structure, which DFT may not use (18 atoms): 12 s on 4 vCPUs (Intel Xeon).", "r²SCAN single point, 9 runs: from 11 s (18 atoms, 72 k-points, light settings) to 2.4 min (36 atoms, 36 k-points, spin-polarised, light settings) on 16 vCPUs (AMD EPYC), summing to 9.7 min.", "r²SCAN relaxation, 3 runs (18 atoms): from 2.1 min (180 k-points, 6 steps) to 7.4 min (180 k-points, spin-polarised, 5 steps) on 16 vCPUs (AMD EPYC), summing to 15 min.", "r²SCAN single point with band energies (18 atoms, 180 k-points, bands at 244 k-points, spin-polarised): 4.8 min on 16 vCPUs (AMD EPYC).", "Together these used 7.8 vCPU-hours."]}}